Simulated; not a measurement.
{"formula": "Sr3Pt7Si2", "space_group": "R-3m", "property": "electric field gradients and quadrupole couplings", "method": {"name": "r²SCAN", "program": "dft", "known_error": "These runs use's own PAW data, which differ from the ground state's."}, "notes": ["The gradients are for atoms at rest. Vzz is the tensor's principal value of largest size. A coupling is the size of eQVzz/h, for the isotope's tabulated quadrupole moment Q (Stone, IAEA, INDC(NDS)-0833, 2021). A site's number counts its element's sites in the structure's order.", "Spin–orbit coupling is left out, which can move the gradients at and beside Pt. In our tests it moved some heavy elements' by next to nothing, and Bi's in Bi₂Se₃ by over half."], "caution": "Some of these results are doubtful; see the notes after them.", "structure": {"cell": {"a": 5.667, "c": 24.589}, "sites": [["Sr", "3a", 0, 0, 0], ["Sr", "6c", 0, 0, 0.1426], ["Pt", "3b", 0, 0, 0.5], ["Pt", "18h", 0.1647, 0.8353, 0.4055], ["Si", "6c", 0, 0, 0.3313]], "relaxed_in": "r²SCAN", "starting_structure": "a guess, made by putting other elements into another crystal's structure, and relaxing or resizing it with learned potentials"}, "values": {"sites": {"Sr1": {"Vzz_1e21_V_per_m2": 5.77, "asymmetry": 0.0, "isotope": "87Sr", "quadrupole_coupling_size_MHz": 42.5, "highest_NQR_line_MHz": 7.09}, "Sr2": {"Vzz_1e21_V_per_m2": null}, "Pt1": {"Vzz_1e21_V_per_m2": -19.9, "asymmetry": 0.0, "Vzz_axis": "along c"}, "Pt2": {"Vzz_1e21_V_per_m2": -15.2, "asymmetry": 0.07, "Vzz_axis": "at 31° to its shortest bond (to Si)"}, "Si": {"Vzz_1e21_V_per_m2": -2.58, "asymmetry": 0.0}}}, "ground_state": {"method": "r²SCAN", "program": "dft", "energy_above_hull_meV_per_atom": 0, "magnetic_order": "none"}, "notes_on_the_results": {"notes": ["In 10²¹ V/m², Vzz comes out as +0.13 (asymmetry 0.00) at Sr2. That isn't given as a value, since it changes much with the k-points.", "By Löwdin's projections in the DFT code, Pt1's d orbitals hold 9.09 electrons, and dxy + dx²−y² − (dxz + dyz)/2 − dz² is +0.11, with z along the axis of Vzz; Pt2's d orbitals hold 9.01 electrons, and dxy + dx²−y² − (dxz + dyz)/2 − dz² is +0.14, with z along the axis of Vzz. These counts move charge from anions to cations, so they compare only between sites with like neighbours, and to about 0.03 electron. A positive imbalance makes Vzz more positive, but uneven p orbitals, which aren't counted, often outweigh it.", "The gradient at Pt1 and Pt2 is what is left of large parts that cancel.", "At Sr1 and Si, a coarser mesh of k-points may change the gradient by up to a quarter, or by 0.04 × 10²¹ V/m² where it is small.", "We haven't compared a gradient at Pt1 and Pt2 with measurement, so the known error doesn't cover it."]}, "run_times": {"this_property": ["r²SCAN single point with electric field gradients (12 atoms, 864 k-points): 3.2 min on 4 vCPUs (Intel Xeon).", "r²SCAN single point with electric field gradients on a coarser k-mesh as a check (12 atoms, 392 k-points): 55 s on 4 vCPUs (Intel Xeon).", "r²SCAN single point (12 atoms, 392 k-points): 29 s on 4 vCPUs (AMD EPYC).", "Together these used 18 vCPU-minutes."]}}